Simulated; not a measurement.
{"material": "amorphous Mg₀.₇Hf₀.₃O₁.₃ on Si", "family": "amorphous insulators on silicon, germanium and other cubic channels", "design": {"channel": "Si", "host": "Mg", "guest": "Hf", "share": 0.3, "nitrogen": 0}, "what": "one periodic stack of amorphous Mg₀.₇Hf₀.₃O₁.₃ and Si(001), with two interfaces", "formula": "Hf17Mg39O89Si88", "method": "A stack is periodic, with two abrupt interfaces on Si(001), and has no native oxide, interlayer, hydrogen or fixed charge. The insulator has just enough extra anions to take the electrons of the faces' cut bonds. The insulator was melted and quenched between the faces by the learned potential PET-MAD, with every mass set to 25 u, under restraints that keep the channel whole, its back bonds free of anions, the anions apart and the film unpolarised. Then r²SCAN relaxed it for up to about eight steps at one k-point, with the channel's inner planes held, and lined up the two sides by the potentials at their atoms. The insulator's edges are medians over 6 cells of the glass alone, which PET-MAD quenched and r²SCAN relaxed. They are from PBE0 with 1/ε∞ of exact exchange, in one snapshot of PET-MAD's zero-point and 300 K vibrations. The channel's edges are HSE06's at r²SCAN's lattice, with the valence edge raised as spin–orbit coupling raises r²SCAN's. The code is our DFT code, but for the channel's lattice and spin–orbit shift and the glass's ε∞, which are VASP's.", "check_against_measurements": {"summary": "This method failed its check, against internal photoemission from one group on 12 channels and photoemission from seven groups on silicon. Between channels, a change in the insulator's conduction edge over the channel's valence edge was 0.68 eV off (root mean square), where 0.5 was allowed and predicting no change gives 0.70. A change of insulator was 0.69 eV off for electrons, against 0.64, and 0.87 for holes, against 0.92. Without silica, both were about twice as far off as predicting no change. Against internal photoemission, the conduction edges of insulators other than silica lay 0.5 eV too low on silicon, on average, and 0.5 eV too high on germanium. Barriers for holes were 0.7 eV too high on average, and Al₂O₃'s and HfO₂'s on silicon 0.9 to 2.3 eV too high. Nine of the alloy channels weren't compared, SiGe among them. The channel's gap, which the barrier for electrons subtracts, is unchecked, as are the density, the permittivity and the bonds.", "properties": {}}, "caveats": ["The potential feels no long-range field, and it sets where the ions near the interface end up, and so the interface's dipole. Melting eight pairs again in r²SCAN moved their mean barriers by up to 0.7 eV, and the standard errors leave that out.", "A stack has a gap if r²SCAN gives it over 0.3 eV at its one k-point. The others are averaged in, and the mean is unsound if they are the majority.", "By our own rule, a cell is partly crystallised if its cations' strongest Bragg peak is over half a perfect crystal's. Glassy ones have 0.15 to 0.4 of it, and some lie between.", "The hybrid's gaps of these glasses can miss those of real films by about 2 eV either way. Silica's is 9.9 eV against a measured 8.9 (Afanas'ev and Stesmans, 2000)."], "against_photoemission": "This very pair wasn't compared. In the check's MgO on Si, the insulator's conduction edge over the channel's valence edge is 0.80 eV below one group's measured value, and the barrier for holes is 0.31 eV above what follows from that group's gap of the insulator. This design may miss by another amount.", "this_stack": {"electron_barrier_ev": 1.868, "hole_barrier_ev": 3.013, "r2scan_gap_at_one_k_point_ev": 1.247}, "mean_of_all_stacks": {"electron_barrier_ev": 1.671, "hole_barrier_ev": 3.21, "percent_with_a_gap": 90.0}, "partly_crystallised": false, "strongest_bragg_peak_of_the_cations": 0.269, "mean_atom_of_the_channel_faces": {"bonds_to_insulator_anions": 2.0, "bonds_to_insulator_cations": 0.125, "bonds_along_the_face": 0.0, "share_with_under_four_bonds": 0.0}, "largest_force_left_ev_angstrom": 0.123, "quench_ps": 13.8, "structure_from_learned_potential": {"lattice_angstrom": [[10.88, 0.0, 0.0], [0.0, 10.88, 0.0], [0.0, 0.0, 30.368]], "sites_fractional": [["Si", 0.9922, 0.9869, 0.4478], ["Si", 0.2823, 0.2771, 0.4419], ["Si", 0.9712, 0.493, 0.4482], ["Si", 0.2795, 0.7731, 0.4591], ["Si", 0.4824, 0.991, 0.4514], ["Si", 0.7642, 0.2794, 0.4452], ["Si", 0.4898, 0.489, 0.4499], ["Si", 0.7742, 0.782, 0.4432], ["Si", 0.1246, 0.3854, 0.4059], ["Si", 0.3822, 0.1264, 0.4012], ["Si", 0.1362, 0.8728, 0.4078], ["Si", 0.3781, 0.6339, 0.4085], ["Si", 0.6204, 0.3795, 0.4013], ["Si", 0.8793, 0.1301, 0.4046], ["Si", 0.623, 0.8855, 0.4038], ["Si", 0.8777, 0.6339, 0.401], ["Si", 0.0054, 0.2546, 0.3595], ["Si", 0.2508, 0.0008, 0.3593], ["Si", 0.0083, 0.7552, 0.3588], ["Si", 0.252, 0.5079, 0.3607], ["Si", 0.5032, 0.2503, 0.3566], ["Si", 0.7512, 0.0061, 0.3589], ["Si", 0.5023, 0.7522, 0.3599], ["Si", 0.7506, 0.5046, 0.358], ["Si", 0.125, 0.125, 0.3135], ["Si", 0.375, 0.375, 0.3135], ["Si", 0.125, 0.625, 0.3135], ["Si", 0.375, 0.875, 0.3135], ["Si", 0.625, 0.125, 0.3135], ["Si", 0.875, 0.375, 0.3135], ["Si", 0.625, 0.625, 0.3135], ["Si", 0.875, 0.875, 0.3135], ["Si", 0.0, 0.0, 0.2687], ["Si", 0.25, 0.25, 0.2687], ["Si", 0.0, 0.5, 0.2687], ["Si", 0.25, 0.75, 0.2687], ["Si", 0.5, 0.0, 0.2687], ["Si", 0.75, 0.25, 0.2687], ["Si", 0.5, 0.5, 0.2687], ["Si", 0.75, 0.75, 0.2687], ["Si", 0.125, 0.375, 0.2239], ["Si", 0.375, 0.125, 0.2239], ["Si", 0.125, 0.875, 0.2239], ["Si", 0.375, 0.625, 0.2239], ["Si", 0.625, 0.375, 0.2239], ["Si", 0.875, 0.125, 0.2239], ["Si", 0.625, 0.875, 0.2239], ["Si", 0.875, 0.625, 0.2239], ["Si", 0.0, 0.25, 0.1791], ["Si", 0.25, 0.0, 0.1791], ["Si", 0.0, 0.75, 0.1791], ["Si", 0.25, 0.5, 0.1791], ["Si", 0.5, 0.25, 0.1791], ["Si", 0.75, 0.0, 0.1791], ["Si", 0.5, 0.75, 0.1791], ["Si", 0.75, 0.5, 0.1791], ["Si", 0.125, 0.125, 0.1343], ["Si", 0.375, 0.375, 0.1343], ["Si", 0.125, 0.625, 0.1343], ["Si", 0.375, 0.875, 0.1343], ["Si", 0.625, 0.125, 0.1343], ["Si", 0.875, 0.375, 0.1343], ["Si", 0.625, 0.625, 0.1343], ["Si", 0.875, 0.875, 0.1343], ["Si", 0.9987, 0.0007, 0.088], ["Si", 0.2653, 0.2377, 0.092], ["Si", 0.002, 0.5003, 0.0898], ["Si", 0.249, 0.7527, 0.0865], ["Si", 0.5021, 0.9949, 0.0865], ["Si", 0.7514, 0.2458, 0.089], ["Si", 0.5004, 0.4994, 0.0905], ["Si", 0.7536, 0.7421, 0.089], ["Si", 0.1419, 0.3705, 0.0544], ["Si", 0.3816, 0.1223, 0.0393], ["Si", 0.1238, 0.8814, 0.0398], ["Si", 0.3806, 0.6234, 0.044], ["Si", 0.6218, 0.3692, 0.0467], ["Si", 0.8711, 0.1229, 0.0415], ["Si", 0.6253, 0.859, 0.0434], ["Si", 0.8771, 0.6174, 0.0411], ["Si", 0.026, 0.2489, 0.0097], ["Si", 0.2214, 0.0395, 0.9945], ["Si", 0.9754, 0.7719, 0.9975], ["Si", 0.2777, 0.4688, 0.0061], ["Si", 0.4926, 0.2684, 0.995], ["Si", 0.76, 0.9685, 0.9989], ["Si", 0.5261, 0.7107, 0.9953], ["Si", 0.7297, 0.4974, 0.9995], ["O", 0.7596, 0.3847, 0.7627], ["Hf", 0.4734, 0.3779, 0.6193], ["Mg", 0.4856, 0.5944, 0.6795], ["Mg", 0.7783, 0.0399, 0.7079], ["O", 0.1031, 0.8281, 0.6966], ["O", 0.213, 0.7579, 0.6088], ["O", 0.5338, 0.3645, 0.7906], ["Mg", 0.65, 0.6541, 0.5368], ["Mg", 0.9156, 0.7989, 0.6994], ["O", 0.2024, 0.0271, 0.6602], ["Mg", 0.8787, 0.835, 0.61], ["O", 0.2498, 0.8016, 0.8806], ["O", 0.0439, 0.3695, 0.7339], ["O", 0.9472, 0.9271, 0.8115], ["Mg", 0.6645, 0.9511, 0.7906], ["Mg", 0.7363, 0.3265, 0.6543], ["Hf", 0.2264, 0.4045, 0.7109], ["O", 0.4313, 0.6857, 0.8337], ["O", 0.8716, 0.8749, 0.9828], ["Hf", 0.2656, 0.8528, 0.6612], ["Mg", 0.8834, 0.7685, 0.7915], ["O", 0.5562, 0.5276, 0.4957], ["Mg", 0.6397, 0.5136, 0.7816], ["O", 0.7652, 0.5066, 0.5511], ["O", 0.2274, 0.3019, 0.5689], ["O", 0.6708, 0.9982, 0.9577], ["O", 0.2637, 0.0302, 0.5622], ["O", 0.0482, 0.9898, 0.8892], ["Mg", 0.3641, 0.3024, 0.5273], ["Mg", 0.2399, 0.1428, 0.7729], ["O", 0.7194, 0.992, 0.8515], ["Mg", 0.8992, 0.3014, 0.9229], ["Mg", 0.0689, 0.6566, 0.633], ["Hf", 0.3896, 0.6737, 0.767], ["O", 0.7635, 0.3826, 0.8545], ["Mg", 0.8201, 0.8689, 0.528], ["Hf", 0.1899, 0.1197, 0.879], ["O", 0.9988, 0.5466, 0.4965], ["O", 0.8066, 0.0364, 0.5513], ["O", 0.382, 0.372, 0.9832], ["O", 0.2605, 0.5437, 0.7587], ["O", 0.6406, 0.9621, 0.6748], ["O", 0.6226, 0.4691, 0.6347], ["O", 0.8971, 0.9555, 0.6575], ["Hf", 0.5529, 0.1014, 0.6451], ["O", 0.6976, 0.1788, 0.6142], ["O", 0.795, 0.1612, 0.9042], ["Mg", 0.1137, 0.9249, 0.7874], ["O", 0.8562, 0.3962, 0.452], ["O", 0.1185, 0.1473, 0.9862], ["O", 0.4747, 0.4588, 0.8899], ["Mg", 0.0435, 0.0247, 0.6885], ["Mg", 0.6484, 0.3932, 0.5254], ["Hf", 0.2218, 0.1538, 0.6134], ["O", 0.9848, 0.3537, 0.9755], ["Hf", 0.6399, 0.3881, 0.9023], ["O", 0.3638, 0.5105, 0.5955], ["O", 0.9907, 0.6956, 0.8538], ["Mg", 0.8741, 0.1169, 0.6112], ["O", 0.2182, 0.4922, 0.8631], ["O", 0.3492, 0.7263, 0.7033], ["Hf", 0.905, 0.4953, 0.7479], ["O", 0.0337, 0.0448, 0.4956], ["Mg", 0.0384, 0.5224, 0.952], ["O", 0.2323, 0.7797, 0.7894], ["Hf", 0.8997, 0.0591, 0.856], ["O", 0.7718, 0.8587, 0.7446], ["O", 0.3185, 0.267, 0.7411], ["O", 0.9749, 0.4656, 0.811], ["O", 0.5217, 0.3072, 0.5574], ["O", 0.9719, 0.67, 0.7446], ["O", 0.496, 0.8663, 0.7784], ["Mg", 0.1483, 0.6721, 0.7266], ["O", 0.7256, 0.7471, 0.4913], ["O", 0.0383, 0.2248, 0.8893], ["O", 0.1518, 0.5483, 0.6741], ["O", 0.7273, 0.7863, 0.5796], ["O", 0.8438, 0.4618, 0.6856], ["O", 0.5505, 0.0075, 0.584], ["Hf", 0.9307, 0.4321, 0.5587], ["O", 0.5589, 0.2391, 0.9475], ["O", 0.4286, 0.9198, 0.6469], ["O", 0.0483, 0.1104, 0.5874], ["O", 0.2662, 0.0092, 0.9444], ["Hf", 0.5759, 0.838, 0.6132], ["O", 0.0981, 0.0648, 0.7483], ["O", 0.9005, 0.6951, 0.6471], ["O", 0.6292, 0.6038, 0.9851], ["Mg", 0.611, 0.8137, 0.7159], ["O", 0.6775, 0.1113, 0.7632], ["Mg", 0.1965, 0.4419, 0.6104], ["O", 0.1613, 0.3053, 0.6551], ["Hf", 0.6258, 0.0792, 0.9011], ["O", 0.2342, 0.7202, 0.5074], ["Mg", 0.3279, 0.6723, 0.5675], ["Mg", 0.8849, 0.149, 0.5134], ["Hf", 0.3776, 0.8756, 0.8327], ["Hf", 0.0862, 0.3757, 0.8498], ["O", 0.8979, 0.3304, 0.612], ["Mg", 0.1866, 0.6601, 0.8415], ["Mg", 0.6417, 0.1231, 0.5474], ["O", 0.3995, 0.2024, 0.6288], ["Mg", 0.1239, 0.1962, 0.5286], ["Mg", 0.0639, 0.8129, 0.8979], ["O", 0.7843, 0.6126, 0.7973], ["O", 0.586, 0.2516, 0.6833], ["Mg", 0.981, 0.3306, 0.6704], ["O", 0.8813, 0.8858, 0.461], ["O", 0.3086, 0.2557, 0.889], ["O", 0.5474, 0.6156, 0.7416], ["O", 0.4787, 0.765, 0.5633], ["Mg", 0.5184, 0.6395, 0.8895], ["O", 0.2588, 0.0183, 0.8233], ["O", 0.4012, 0.4354, 0.6829], ["Mg", 0.4269, 0.3243, 0.8428], ["O", 0.0263, 0.7098, 0.9521], ["Mg", 0.3621, 0.8697, 0.9264], ["O", 0.9073, 0.1737, 0.695], ["O", 0.2133, 0.51, 0.9602], ["O", 0.7553, 0.4155, 0.9548], ["O", 0.8848, 0.1904, 0.8105], ["O", 0.6895, 0.5812, 0.8888], ["O", 0.3791, 0.8862, 0.4717], ["Mg", 0.0688, 0.6754, 0.5323], ["Mg", 0.982, 0.2018, 0.7557], ["O", 0.4725, 0.9556, 0.8818], ["O", 0.6119, 0.7107, 0.6612], ["Mg", 0.3122, 0.4216, 0.9157], ["Mg", 0.4179, 0.9548, 0.5417], ["O", 0.725, 0.2421, 0.4964], ["O", 0.1612, 0.2319, 0.8194], ["O", 0.9694, 0.4606, 0.8978], ["O", 0.3849, 0.3812, 0.4644], ["Mg", 0.756, 0.5901, 0.6481], ["Hf", 0.7031, 0.2532, 0.8031], ["Mg", 0.4847, 0.3175, 0.7292], ["O", 0.0688, 0.5455, 0.581], ["Mg", 0.0972, 0.9567, 0.5557], ["O", 0.5811, 0.2293, 0.8609], ["O", 0.5273, 0.0485, 0.4976], ["O", 0.254, 0.2081, 0.4872], ["Hf", 0.8548, 0.5601, 0.8571], ["O", 0.4719, 0.7412, 0.9461], ["O", 0.9786, 0.2945, 0.5213], ["O", 0.9829, 0.8193, 0.5558]]}, "structure_after_r2scan": {"lattice_angstrom": [[10.88, 0.0, 0.0], [0.0, 10.88, 0.0], [0.0, 0.0, 30.368]], "sites_fractional": [["Si", 0.9895, 0.9914, 0.4469], ["Si", 0.2764, 0.283, 0.4434], ["Si", 0.9657, 0.5021, 0.4491], ["Si", 0.2771, 0.7722, 0.4575], ["Si", 0.4691, 0.0002, 0.4519], ["Si", 0.7618, 0.2864, 0.4443], ["Si", 0.4867, 0.4878, 0.4488], ["Si", 0.7702, 0.7887, 0.4431], ["Si", 0.1201, 0.3911, 0.4073], ["Si", 0.3719, 0.132, 0.4008], ["Si", 0.1329, 0.8745, 0.4077], ["Si", 0.3779, 0.6352, 0.4078], ["Si", 0.6182, 0.3818, 0.4001], ["Si", 0.8776, 0.1352, 0.4042], ["Si", 0.6179, 0.8937, 0.4055], ["Si", 0.8729, 0.6397, 0.4008], ["Si", 0.0062, 0.2575, 0.3595], ["Si", 0.2493, 0.9999, 0.3586], ["Si", 0.0074, 0.7556, 0.3583], ["Si", 0.2514, 0.5076, 0.3606], ["Si", 0.5016, 0.2493, 0.3565], ["Si", 0.7505, 0.0073, 0.3591], ["Si", 0.5029, 0.7553, 0.3601], ["Si", 0.7511, 0.505, 0.3575], ["Si", 0.125, 0.125, 0.3135], ["Si", 0.375, 0.375, 0.3135], ["Si", 0.125, 0.625, 0.3135], ["Si", 0.375, 0.875, 0.3135], ["Si", 0.625, 0.125, 0.3135], ["Si", 0.875, 0.375, 0.3135], ["Si", 0.625, 0.625, 0.3135], ["Si", 0.875, 0.875, 0.3135], ["Si", 0.0, 0.0, 0.2687], ["Si", 0.25, 0.25, 0.2687], ["Si", 0.0, 0.5, 0.2687], ["Si", 0.25, 0.75, 0.2687], ["Si", 0.5, 0.0, 0.2687], ["Si", 0.75, 0.25, 0.2687], ["Si", 0.5, 0.5, 0.2687], ["Si", 0.75, 0.75, 0.2687], ["Si", 0.125, 0.375, 0.2239], ["Si", 0.375, 0.125, 0.2239], ["Si", 0.125, 0.875, 0.2239], ["Si", 0.375, 0.625, 0.2239], ["Si", 0.625, 0.375, 0.2239], ["Si", 0.875, 0.125, 0.2239], ["Si", 0.625, 0.875, 0.2239], ["Si", 0.875, 0.625, 0.2239], ["Si", 0.0, 0.25, 0.1791], ["Si", 0.25, 0.0, 0.1791], ["Si", 0.0, 0.75, 0.1791], ["Si", 0.25, 0.5, 0.1791], ["Si", 0.5, 0.25, 0.1791], ["Si", 0.75, 0.0, 0.1791], ["Si", 0.5, 0.75, 0.1791], ["Si", 0.75, 0.5, 0.1791], ["Si", 0.125, 0.125, 0.1343], ["Si", 0.375, 0.375, 0.1343], ["Si", 0.125, 0.625, 0.1343], ["Si", 0.375, 0.875, 0.1343], ["Si", 0.625, 0.125, 0.1343], ["Si", 0.875, 0.375, 0.1343], ["Si", 0.625, 0.625, 0.1343], ["Si", 0.875, 0.875, 0.1343], ["Si", 0.9984, 0.9988, 0.088], ["Si", 0.2652, 0.2369, 0.0921], ["Si", 0.0013, 0.5, 0.0899], ["Si", 0.2487, 0.7511, 0.0867], ["Si", 0.5022, 0.9926, 0.0867], ["Si", 0.7516, 0.244, 0.0891], ["Si", 0.5005, 0.4976, 0.0905], ["Si", 0.7527, 0.7402, 0.0886], ["Si", 0.1379, 0.3672, 0.055], ["Si", 0.3774, 0.1155, 0.0394], ["Si", 0.1194, 0.8745, 0.0398], ["Si", 0.3752, 0.6176, 0.0441], ["Si", 0.618, 0.3633, 0.0469], ["Si", 0.8676, 0.1176, 0.0415], ["Si", 0.6206, 0.8538, 0.0431], ["Si", 0.8726, 0.611, 0.0404], ["Si", 0.0226, 0.2438, 0.0107], ["Si", 0.2148, 0.0319, 0.9953], ["Si", 0.9711, 0.7646, 0.9969], ["Si", 0.2716, 0.4626, 0.0056], ["Si", 0.4868, 0.2614, 0.9959], ["Si", 0.7571, 0.9612, 0.999], ["Si", 0.5206, 0.7026, 0.9954], ["Si", 0.7229, 0.4897, 0.999], ["O", 0.747, 0.3602, 0.7589], ["Hf", 0.4614, 0.3568, 0.6154], ["Mg", 0.4788, 0.5636, 0.6747], ["Mg", 0.769, 0.019, 0.7066], ["O", 0.0973, 0.7971, 0.6883], ["O", 0.2137, 0.7411, 0.6037], ["O", 0.5214, 0.342, 0.7894], ["Mg", 0.6446, 0.6551, 0.5345], ["Mg", 0.9018, 0.7713, 0.6989], ["O", 0.1998, 0.0056, 0.6588], ["Mg", 0.8803, 0.8278, 0.6114], ["O", 0.2383, 0.7824, 0.8795], ["O", 0.0328, 0.3535, 0.7341], ["O", 0.9275, 0.9156, 0.8086], ["Mg", 0.6601, 0.9231, 0.7905], ["Mg", 0.7213, 0.2944, 0.6728], ["Hf", 0.2169, 0.3923, 0.7136], ["O", 0.411, 0.6645, 0.8335], ["O", 0.8686, 0.8688, 0.9822], ["Hf", 0.2656, 0.8314, 0.6564], ["Mg", 0.8735, 0.7481, 0.7927], ["O", 0.5533, 0.5257, 0.4951], ["Mg", 0.6263, 0.4893, 0.7785], ["O", 0.7496, 0.5067, 0.5577], ["O", 0.249, 0.2931, 0.5731], ["O", 0.6673, 0.9903, 0.9579], ["O", 0.2734, 0.0376, 0.5595], ["O", 0.0364, 0.9718, 0.8856], ["Mg", 0.3746, 0.195, 0.532], ["Mg", 0.2167, 0.1275, 0.7748], ["O", 0.7081, 0.9699, 0.8534], ["Mg", 0.8872, 0.2878, 0.9256], ["Mg", 0.0648, 0.648, 0.6355], ["Hf", 0.3895, 0.6705, 0.7636], ["O", 0.7434, 0.3677, 0.8515], ["Mg", 0.8218, 0.8757, 0.5287], ["Hf", 0.1771, 0.106, 0.8812], ["O", 0.9887, 0.5574, 0.498], ["O", 0.8075, 0.0475, 0.5507], ["O", 0.3771, 0.3656, 0.9835], ["O", 0.2584, 0.5349, 0.7595], ["O", 0.6377, 0.9285, 0.6721], ["O", 0.6076, 0.4309, 0.6416], ["O", 0.8928, 0.9341, 0.6637], ["Hf", 0.5467, 0.077, 0.647], ["O", 0.6878, 0.1696, 0.6194], ["O", 0.781, 0.1527, 0.9022], ["Mg", 0.0995, 0.9118, 0.7916], ["O", 0.8504, 0.4054, 0.4529], ["O", 0.117, 0.1443, 0.9869], ["O", 0.4619, 0.4407, 0.8897], ["Mg", 0.0475, 0.9836, 0.6892], ["Mg", 0.6376, 0.3906, 0.5263], ["Hf", 0.2163, 0.1476, 0.6175], ["O", 0.9774, 0.3472, 0.9764], ["Hf", 0.6279, 0.3714, 0.9018], ["O", 0.3683, 0.5098, 0.6009], ["O", 0.9456, 0.6927, 0.8542], ["Mg", 0.8703, 0.135, 0.6097], ["O", 0.2065, 0.4661, 0.8637], ["O", 0.3479, 0.7137, 0.7002], ["Hf", 0.8928, 0.4809, 0.7484], ["O", 0.0314, 0.0488, 0.4945], ["Mg", 0.0295, 0.5134, 0.951], ["O", 0.2232, 0.7686, 0.7869], ["Hf", 0.8852, 0.0431, 0.8549], ["O", 0.7613, 0.8274, 0.7443], ["O", 0.2987, 0.2502, 0.7443], ["O", 0.9608, 0.4503, 0.8109], ["O", 0.5224, 0.2838, 0.5567], ["O", 0.9668, 0.6539, 0.7451], ["O", 0.484, 0.8461, 0.7804], ["Mg", 0.1433, 0.6599, 0.7279], ["O", 0.7245, 0.7519, 0.4914], ["O", 0.0306, 0.2132, 0.8944], ["O", 0.147, 0.5329, 0.6745], ["O", 0.7312, 0.7899, 0.578], ["O", 0.8357, 0.45, 0.6856], ["O", 0.5539, 0.9941, 0.5825], ["Hf", 0.9241, 0.4387, 0.5583], ["O", 0.5499, 0.2286, 0.9482], ["O", 0.4239, 0.9066, 0.642], ["O", 0.0505, 0.1127, 0.5868], ["O", 0.2523, 0.9959, 0.9446], ["Hf", 0.58, 0.8223, 0.6122], ["O", 0.0793, 0.0458, 0.7476], ["O", 0.8899, 0.6754, 0.6437], ["O", 0.6243, 0.5975, 0.9845], ["Mg", 0.6161, 0.7743, 0.7116], ["O", 0.6838, 0.0832, 0.766], ["Mg", 0.1963, 0.4369, 0.6126], ["O", 0.1531, 0.2921, 0.6563], ["Hf", 0.6144, 0.063, 0.9008], ["O", 0.2348, 0.7169, 0.5057], ["Mg", 0.3342, 0.6563, 0.5644], ["Mg", 0.8831, 0.156, 0.5104], ["Hf", 0.3645, 0.863, 0.8331], ["Hf", 0.0667, 0.3584, 0.8508], ["O", 0.9037, 0.3272, 0.6086], ["Mg", 0.2242, 0.63, 0.8396], ["Mg", 0.6416, 0.1247, 0.5523], ["O", 0.398, 0.1832, 0.6314], ["Mg", 0.1224, 0.2165, 0.5323], ["Mg", 0.0494, 0.7925, 0.8944], ["O", 0.7698, 0.5891, 0.7941], ["O", 0.5786, 0.1965, 0.6954], ["Mg", 0.9718, 0.3274, 0.6691], ["O", 0.8782, 0.8914, 0.4606], ["O", 0.3042, 0.2331, 0.8901], ["O", 0.543, 0.6015, 0.7383], ["O", 0.4829, 0.7527, 0.5601], ["Mg", 0.5043, 0.6217, 0.89], ["O", 0.2459, 0.0026, 0.8235], ["O", 0.3891, 0.4059, 0.6835], ["Mg", 0.4152, 0.3055, 0.8426], ["O", 0.0213, 0.7008, 0.9516], ["Mg", 0.3462, 0.8534, 0.9271], ["O", 0.8748, 0.1769, 0.6915], ["O", 0.2058, 0.4994, 0.9594], ["O", 0.7446, 0.4054, 0.9543], ["O", 0.8777, 0.1806, 0.8116], ["O", 0.6732, 0.5644, 0.8886], ["O", 0.3765, 0.8852, 0.4711], ["Mg", 0.0729, 0.6792, 0.5354], ["Mg", 0.959, 0.1856, 0.7522], ["O", 0.4587, 0.9391, 0.8825], ["O", 0.6066, 0.6804, 0.6549], ["Mg", 0.3025, 0.3977, 0.917], ["Mg", 0.4192, 0.9338, 0.5427], ["O", 0.7214, 0.2468, 0.4951], ["O", 0.1429, 0.2115, 0.8227], ["O", 0.9522, 0.4486, 0.8976], ["O", 0.3832, 0.3813, 0.4606], ["Mg", 0.7497, 0.5559, 0.64], ["Hf", 0.6915, 0.234, 0.8025], ["Mg", 0.4652, 0.2886, 0.7295], ["O", 0.0681, 0.539, 0.5814], ["Mg", 0.0978, 0.9665, 0.5513], ["O", 0.5674, 0.209, 0.86], ["O", 0.4979, 0.0649, 0.4995], ["O", 0.2445, 0.2086, 0.4874], ["Hf", 0.8355, 0.545, 0.8562], ["O", 0.4615, 0.7287, 0.9464], ["O", 0.9751, 0.3034, 0.5205], ["O", 0.9857, 0.8264, 0.5565]]}, "definitions": "The barrier for holes is the channel's valence edge less the insulator's, and that for electrons is the insulator's conduction edge less the channel's. By our own rule, the glass's valence edge passes over one filled level for every 20 anions, which in oxides usually puts it 0.2 to 0.7 eV under the highest, and with nitrogen can put it further. Its conduction edge passes over up to as many empty levels that are spread over fewer than ten atoms.", "run_times": ["r²SCAN and HSE06 on the channel's crystal in our DFT code (8 atoms): 26 s on 16 vCPUs (Intel Xeon).", "melt, quench and vibrations of the glass with PET-MAD, 6 runs (115 atoms): 2,476 to 5,601 s each on 4 vCPUs (AMD EPYC).", "r²SCAN relaxation of the glass in our DFT code, 6 runs (115 atoms): 113 to 581 s each on 16 vCPUs (AMD EPYC, Intel Xeon).", "levels of the glass in our DFT code, once with HSE06 and twice with dielectric-dependent PBE0, 6 runs (115 atoms): 352 to 670 s each on 16 vCPUs (AMD EPYC, Intel Xeon).", "melt and quench of the insulator on the channel with PET-MAD, 10 runs (233 atoms): 897 to 1,316 s each on 16 vCPUs (AMD EPYC, Intel Xeon).", "r²SCAN relaxation of the stack in our DFT code, 10 runs (233 atoms): 163 to 387 s each on 16 vCPUs (AMD EPYC, Intel Xeon)."]}